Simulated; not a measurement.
{"formula": "SrAsO3", "space_group": "P1", "property": "orbital make-up of the electronic states", "method": {"name": "r²SCAN, with Löwdin's projections of the states", "program": "our DFT code", "known_error": "In our tests on 61 crystals, our DFT code and VASP agreed within 0.05 eV on a centre and 1 point on a share nine times in ten, but another choice of orbitals often changes a share by 10 to 60% of itself, and typically moves a centre by 0.1 eV, or by 0.3 for an early metal's d and 0.7 for a metal's p."}, "notes": ["Our DFT code projects the states on free atoms' orbitals, made orthogonal by Löwdin's method, and our own script averages over energy, so counts and shares are approximate.", "A shell's centre is the mean energy of the middle 80% of its filled states, over all its element's atoms, and its marks are the means around their 10% and 90% points. Its count includes its share of the bonds, so a formally empty shell has one too.", "What a shell has below the lowest energy that is counted, as in the 2s bands of N, O and F, is left out, so its count can be short.", "Energies are from the valence-band top, and states are counted down to −12 eV, or −17 for As 4s. A shell may have gaps between its marks, so its centre is a mean and needn't be a level. Weight in a distant band can pull a mark far out, and the centre too.", "The shares of the highest filled and the lowest empty state are means over any states that are degenerate with them. Those within 0.3 eV can differ, since a flatter band nearby can outweigh that state.", "The rest of the states lies in shells that aren't named, such as most elements' outer s, or in no orbital, as between the atoms. Most metals' empty p shells aren't projected on, so their neighbours' counts and shares take in part of that weight.", "The empty d shell of Sr is projected on for the shares, and not for the counts.", "The d shell of Sr is wide enough to take in part of the neighbours' states, so its weight in the filled states can be too high.", "The remaining notes are on the crystal's structure and ground state.", "The gap in r²SCAN is typically 20 to 30% too narrow, by our tests."], "caution": "The crystal's structure or ground state is in some doubt; see the notes after the results.", "structure": {"cell": {"a": 4.743, "b": 5.634, "c": 6.887, "alpha": 106.59, "beta": 106.83, "gamma": 90.72}, "sites": [["Sr", "1a", 0, 0, 0], ["Sr", "1a", -0.1664, 0.3217, 0.5429], ["As", "1a", 0.3063, 0.8351, 0.5281], ["As", "1a", 0.469, 0.4865, 0.0975], ["O", "1a", 0.0909, 0.9819, 0.369], ["O", "1a", 0.142, 0.7362, 0.6798], ["O", "1a", 0.107, 0.4039, 0.9397], ["O", "1a", 0.3961, 0.5596, 0.3771], ["O", "1a", 0.6155, 0.0241, 0.6734], ["O", "1a", 0.5835, 0.2078, 0.1355]], "relaxed_in": "r²SCAN", "starting_structure": "a calculated one from the Open Quantum Materials Database"}, "values": {"filled_shells": {"As 4s": {"electrons_per_atom": 0.9, "centre_eV": -7.35, "lower_mark_eV": -9.2, "upper_mark_eV": -0.5}, "As 4p": {"electrons_per_atom": 1.5, "centre_eV": -3.96, "lower_mark_eV": -5.8, "upper_mark_eV": -0.8}, "O 2p": {"electrons_per_atom": 5.1, "centre_eV": -2.46, "lower_mark_eV": -5.7, "upper_mark_eV": -0.9}}, "shares_within_0.3_eV_of_the_valence_band_top_percent": {"O 2p": 63, "As 4p": 17, "As 4s": 12, "Sr 4d": 3, "the rest": 5}, "shares_within_0.3_eV_of_the_conduction_band_bottom_percent": {"As 4p": 36, "O 2p": 18, "Sr 4d": 14, "As 4s": 4, "the rest": 28}, "shares_of_the_highest_filled_state_percent": {"O 2p": 63, "As 4p": 18, "As 4s": 13, "Sr 4d": 3, "the rest": 4}, "shares_of_the_lowest_empty_state_percent": {"As 4p": 34, "O 2p": 16, "Sr 4d": 15, "As 4s": 3, "the rest": 31}}, "ground_state": {"method": "r²SCAN", "program": "our DFT code", "energy_above_hull_meV_per_atom": 68, "magnetic_order": "none"}, "notes_on_the_results": {"notes": ["The remaining notes are on the crystal's structure and ground state.", "The crystal's relaxation moved far from the starting structure."]}, "run_times": {"this_property": ["Our DFT code, r²SCAN single point with density of states, 2 runs (10 atoms, 120 k-points, 1,188-point k-mesh for the density of states): 45 to 54 s each on 16 vCPUs (AMD EPYC).", "Of these, the runs added for the analysis of the shells (methods run: r²SCAN) used 12 vCPU-minutes.", "Of these, the runs added for the analysis of the band edges (methods run: r²SCAN) used 14 vCPU-minutes.", "A calculation may also rest on runs that weren't added for it."]}}